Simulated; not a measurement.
{"step": "Ni(acac)2* + O* → Ni(acac)* + CH3C(O)2CHC(CH3)O*", "abbreviations": {"acac": "acetylacetonate, C5H7O2"}, "face": "Ni(111)", "about": "Part of a network of reactions for the thermal atomic layer deposition of Ni on itself. The slab was cut from the crystal at rev-vdW-DF2's lattice (a = 3.497 Å), and is 6.1 Å thick, with its lowest 50% of atoms held. It's a magnet in rev-vdW-DF2, with up to 0.7 μB on an atom, and the learned potentials that proposed its structures take no spin. In rev-vdW-DF2's tests of this slab with Cl, CO and an adatom, a finer k-mesh than the energies' moved an energy of adsorption by up to 0.01 eV (0.8%), a wider cell (where the site was the same) by 0.007 eV (0.4%), and more held layers by 0.01 eV (0.6%), where the percentages are of those energies' mean size. r²SCAN+rVV10 makes the clean slab a stronger magnet than rev-vdW-DF2 does (0.81 μB an atom against 0.65), and can stand apart on it: counted from CH₄ and H₂, it puts a C atom 0.48 eV higher, against at most 0.13 on the pure metals without spin.", "method": "Plane-wave PAW DFT in our DFT code. rev-vdW-DF2 made the structures and vibrations, from starts that learned potentials proposed, and r²SCAN+rVV10, optB88-vdW and RPBE are single points on those structures. optB88-vdW is close kin to rev-vdW-DF2, so their agreement shows little, and RPBE has no dispersion, so it binds large fragments too weakly. A star marks what is adsorbed. Each fragment is alone in its cell on a clean face, where a film that grows is crowded and rough. Energies are electronic, with no zero-point energy unless they say so. The slab is Ni100, with its lowest 50 atoms held, in a cell of 1.32 nm² by 22.5 Å, with a dipole correction. Its k-mesh is 2×2 shifted for structures and 2×2 shifted for energies, which are extrapolated from a Gaussian smearing of 0.2 eV. Each energy had a search for lower electronic states. rev-vdW-DF2's also tested for a magnet, and the other methods have spin only where it found one. Wavenumbers are with the slab held still, so by the reduced mass the stretch of a bond to one of its atoms is too low, by up to about half where that atom is much the lighter. Reactants and products are each at their lowest found, and apart, from runs that aren't among those timed here. For a metal complex that any cycle doses, a whole silane, H2, O2, O3 and N2O, that is only among the forms in which it lands from the gas. Atoms count as bonded within 1.22 times the sum of their covalent radii plus 0.1 Å, and hollows of different stacking aren't told apart.", "search": "The learned potential PET-MAD began 32 scans, and refined the lowest, which it also tried at 24 other places. Another learned potential climbed from 32 copies of the lowest tops. DFT tried 2 of the lowest paths, and a lower one may exist. Moves between sites and conformers are taken to be faster than the step. One calculator jumped between all these structures, which is the likely cause of any warning on its trajectory's energy.", "known_errors": ["Against 15 barriers of small molecules on Ru, Rh, Ir and NiAl, derived from measurements (three are those of functionals that match molecular beams, one of them RPBE), the mean absolute error was 0.41 eV (46% of the mean size) in rev-vdW-DF2, 0.50 (55%) in r²SCAN+rVV10, 0.35 (39%) in optB88-vdW and 0.16 (18%) in RPBE. On average rev-vdW-DF2 put the 7 from the gas 0.56 eV (77%) too low, the 5 splittings on the surface 0.29 eV (31%) too low and the 3 recombinations 0.28 eV (22%) too high. In rev-vdW-DF2, 29 differences between them of over 0.2 eV (0.87 on average) were 58% off, and 86% had the right sign. So rev-vdW-DF2 missed our pass mark (0.2 eV and 25%, with differences under 50% off and 85% right in sign). RPBE met it. Trends between faces are barely tested. No measured case had a halogen, a precursor or a large ligand, or was on Mo or a silicide.", "In all 26 whole reactions that were checked against tabulated enthalpies (of metal halides, carbonyls and RuO₄), all four methods put the way from the gaseous precursor to the film too far uphill, by a mean 1.6 to 1.9 eV a molecule (47% to 57% of the mean size). Their spread doesn't show this error, and how it's shared among the steps is unknown.", "A random 162 steps were searched again on PET-MAD alone, about three times as hard and from another seed. In rev-vdW-DF2 its top was over 0.1 eV lower (about 14% of a typical barrier) in 24, and that much higher in 11. Only 10 of the lower ones were converged saddles that lead to the products, and those were at most 0.5 eV lower.", "As a test of the program alone, VASP made r²SCAN+rVV10 single points on the same structures for 1099 steps of smaller fragments without spin. Its barriers differed from our DFT code's by a mean 0.004 eV (0.6% of their mean size), and by at most 0.03."], "outcome": "The top is a saddle that was converged on DFT's forces, with a negative curvature along its mode. DFT relaxations from its two sides gave the structures before and after it. Those could stop at 0.05 eV/Å, so either may be a shelf and no true minimum.", "top_above_the_reactants_eV": {"rev-vdW-DF2": 1.83, "r²SCAN+rVV10": 1.4, "optB88-vdW": 1.67, "RPBE": 1.34, "range": "0.49 eV, 31% of their mean size (0.43 eV without RPBE)"}, "reaction_energy_eV": {"rev-vdW-DF2": 1.36, "r²SCAN+rVV10": 1.01, "optB88-vdW": 1.3, "RPBE": 0.1, "range": "1.26 eV, 134% of their mean size (0.35 eV without RPBE)", "signs": "agree"}, "rates": {"about": "By transition-state theory, at kT/h over the highest in free energy of the top and the two sides, with no tunnelling, diffusion or count of equivalent paths. Where two fragments meet, a constant is per site, and is to be multiplied by both coverages. The adsorbate's atoms vibrate harmonically on a rigid slab, with imaginary modes and those under 50 cm⁻¹ raised to that, which understates the entropy of what is loosely bound.", "°C": [200, 300, 400], "forward": {"rev-vdW-DF2_zero_point_change_to_the_top_eV": -0.01, "rev-vdW-DF2_prefactor_over_the_top_at_300_°C_per_s": "1.1e+14", "log10_rate_constant_per_s": {"rev-vdW-DF2": [-5.3, -1.9, 0.5], "r²SCAN+rVV10": [-0.8, 1.9, 3.7], "optB88-vdW": [-3.7, -0.5, 1.7], "RPBE": [-0.1, 2.4, 4.2], "range": [5.2, 4.3, 3.7], "range_without_RPBE": [4.5, 3.8, 3.2]}}, "backward": {"rev-vdW-DF2_zero_point_change_to_the_top_eV": -0.05, "rev-vdW-DF2_prefactor_over_the_top_at_300_°C_per_s": "2.3e+12", "log10_rate_constant_per_s": {"rev-vdW-DF2": [7.8, 8.7, 9.2], "r²SCAN+rVV10": [8.7, 9.4, 9.9], "optB88-vdW": [8.9, 9.5, 10.0], "RPBE": [-0.3, 1.9, 3.5], "range": [9.2, 7.6, 6.5], "range_without_RPBE": [1.1, 0.8, 0.8]}}}, "in_rev-vdW-DF2": {"apart": {"Ni(acac)2*": "Ni to 2 Ni; C to 1 Ni (×4); O to 1 Ni (×3); C to 2 Ni", "O*": "O to 3 Ni", "Ni(acac)*": "Ni to 3 Ni; O to 1 Ni", "CH3C(O)2CHC(CH3)O*": "C to 1 Ni (×3); O to 2 Ni (×3)"}, "along_the_path": {"before": {"eV_against_the_top_on_the_structures_mesh": -1.09, "parting_Ni1–C10_Å": 1.98, "forming_C6–O30_Å": 4.03, "bonded": "Ni to 2 Ni; O to 1 Ni (×2); O to 3 Ni (×2); C to 1 Ni (×2); C to 2 Ni"}, "top": {"eV_against_the_top_on_the_structures_mesh": 0.0, "parting_Ni1–C10_Å": 3.57, "forming_C6–O30_Å": 1.7, "bonded": "Ni to 3 Ni; O to 1 Ni (×2); O to 3 Ni (×2); C to 1 Ni (×2)"}, "after": {"eV_against_the_top_on_the_structures_mesh": -0.12, "parting_Ni1–C10_Å": 3.47, "forming_C6–O30_Å": 1.46, "bonded": "Ni to 3 Ni; O to 1 Ni (×2); O to 3 Ni; C to 2 Ni; C to 1 Ni; O to 2 Ni"}}, "at_the_top": {"bonds_to_the_slab_Å": {"Ni1–Ni(s)": [2.22, 2.41, 2.64], "O7–Ni(s)": [1.9], "O15–Ni(s)": [1.94, 2.04, 2.05], "C22–Ni(s)": [2.11], "C24–Ni(s)": [2.11], "O29–Ni(s)": [2.05], "O30–Ni(s)": [1.88, 1.94, 2.03]}, "own_bonds_Å": {"C2–C6": 1.52, "C6–O7": 1.33, "C6–C8": 1.49, "C8–C10": 1.35, "C10–C11": 1.49, "C10–O15": 1.36, "C16–C20": 1.51, "Ni1–O21": 1.9, "C20–O21": 1.27, "C20–C22": 1.45, "C22–C24": 1.45, "C24–C25": 1.51, "Ni1–O29": 2.0, "C24–O29": 1.35, "C6–O30": 1.7}, "bader_charge_e": -1.71, "bader_charges_e": {"Ni1": 0.58, "C2": 0.03, "C6": 0.88, "O7": -1.09, "C8": -0.01, "C10": 0.5, "C11": 0.02, "O15": -1.1, "C16": 0.01, "C20": 0.79, "O21": -1.1, "C22": -0.14, "C24": 0.53, "C25": 0.01, "O29": -1.06, "O30": -0.91}, "work_function_eV": {"clean": 5.34, "with_it": 4.25}, "d_band_centre_of_the_bonded_atoms_when_clean_eV": -1.46, "moment_of_the_cell_μB": {"clean": 64.57, "with_it": 65.48}, "largest_move_of_a_slab_atom_Å": 0.24, "wavenumbers_cm-1": "355i 52 66 71 78 97 102 116 131 137 154 159 186 189 196 200 206 208 223 236 248 249 270 291 301 310 345 384 403 422 435 466 479 496 538 542 568 600 621 646 747 815 855 873 888 898 960 968 982 988 997 1001 1005 1022 1092 1131 1170 1191 1234 1243 1290 1335 1338 1342 1353 1368 1397 1403 1408 1415 1418 1419 1425 1426 1468 1594 2889 2917 2926 2938 2940 2982 2995 3009 3015 3025 3033 3036 3036 3088", "structure_Å": "Ni1 0.00 0.00 1.85; C2 -4.37 3.37 3.38; H3 -4.37 4.40 3.78; H4 -4.42 2.66 4.22; H5 -5.25 3.23 2.74; C6 -3.11 3.08 2.59; O7 -3.12 1.89 1.99; C8 -1.85 3.44 3.28; H9 -1.92 3.78 4.31; C10 -0.62 3.41 2.70; C11 0.65 3.81 3.38; H12 1.08 4.69 2.87; H13 0.48 4.05 4.44; H14 1.39 2.99 3.30; O15 -0.48 3.07 1.39; C16 1.91 -3.37 3.34; H17 2.07 -3.25 4.42; H18 2.80 -3.85 2.90; H19 1.03 -4.00 3.19; C20 1.66 -2.01 2.73; O21 0.50 -1.53 2.87; C22 2.80 -1.26 2.22; H23 3.76 -1.74 2.48; C24 2.85 0.18 2.17; C25 4.01 0.89 2.84; H26 4.18 1.89 2.39; H27 4.94 0.31 2.77; H28 3.76 1.03 3.90; O29 1.75 0.94 2.07; O30 -3.21 4.23 1.33; Ni(s) -1.83 -0.62 0.05; Ni(s) 0.63 -0.66 -0.18; Ni(s) -0.61 1.50 0.07; Ni(s) -3.12 1.51 0.13; Ni(s) 0.71 3.74 0.01; Ni(s) -1.84 3.76 0.04; Ni(s) 3.13 -0.62 0.24; Ni(s) 1.89 1.51 0.10; Ni(s) -4.40 3.70 -0.02; Ni(s) -3.09 5.85 0.11"}}, "notes": ["Whatever has over nine atoms other than H is in a wider cell than the rest. Each energy is taken against its own cell's clean slab."], "doubts": ["Some of these results are doubtful; see the notes after them."], "notes_on_the_results": {"doubts": ["Ni(acac)2* changes the cell's moment by -2.3 μB in rev-vdW-DF2, but by +0.5 in r²SCAN+rVV10, so their magnetic states may differ."]}, "run_times": ["a search for a fragment's poses with the learned potential PET-MAD (129 atoms): 4,428 s on 16 vCPUs (Intel Xeon).", "a search for a step's saddles with the learned potential PET-MAD (130 atoms): 4,758 s on 16 vCPUs (AMD EPYC).", "rev-vdW-DF2 search for a saddle and its ends in our DFT code, with the learned potential PET-MAD choosing the steps (130 atoms): 36,746 s on 16 vCPUs (Intel Xeon).", "rev-vdW-DF2 relaxation of a slab in our DFT code (100 atoms): 535 s on 16 vCPUs (Intel Xeon).", "rev-vdW-DF2 single point on a slab in our DFT code, with a search for lower electronic states, 3 runs (100 to 130 atoms): 277 to 729 s each on 16 vCPUs (AMD EPYC, Intel Xeon).", "r²SCAN+rVV10 single point on a slab in our DFT code, with a search for lower electronic states, 2 runs (100 to 130 atoms): 543 to 631 s each on 16 vCPUs (AMD EPYC).", "optB88-vdW single point on a slab in our DFT code, with a search for lower electronic states, 2 runs (100 to 130 atoms): 272 to 650 s each on 16 vCPUs (AMD EPYC, Intel Xeon).", "RPBE single point on a slab in our DFT code, with a search for lower electronic states, 2 runs (100 to 130 atoms): 229 to 392 s each on 16 vCPUs (AMD EPYC, Intel Xeon).", "searches for saddles and their ends with a learned potential, and not DFT (130 atoms): 26 s on one shared H100.", "rev-vdW-DF2 force constants of an adsorbate by finite differences in our DFT code, 5 runs (130 atoms): 1,878 to 3,508 s each on 16 vCPUs (Intel Xeon)."]}